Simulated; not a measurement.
{"formula": "PtSe2", "space_group": "P-3m1", "property": "the gap, split-off energies, and Rashba and valley splittings of an insulator", "method": {"name": "a study of the band edges with spin–orbit coupling, starting from the crystal as relaxed in r²SCAN", "program": "dft", "settings": {"functional": "r2SCAN"}, "run_in": "r²SCAN with spin–orbit coupling", "as_run": ["The DFT code calculated the crystal again in r²SCAN with spin–orbit coupling, self-consistently and with no atom moved."], "in_general": "The DFT code finds the band edges self-consistently with spin–orbit coupling, on the ground state's structure. A Rashba or other linear coefficient is half the slope at which the spins' branches part, from where time reversal joins them. In r²SCAN, split-off energies lie typically 5% under the measurements in Carrier and Wei (arXiv:cond-mat/0403409). One giant Rashba splitting matches Sakano's photoemission (arXiv:1205.3005). The gaps are too narrow. The DFT code gives the levels and spins. Our own scripts take their differences and slopes, and take the crystal field out of a split-off energy by Hopfield's model."}, "notes": ["The DFT code calculated the crystal again in r²SCAN with spin–orbit coupling, self-consistently and with no atom moved.", "The crystal has an inversion, which with time reversal keeps every level twofold, so no band's spins are split."], "structure": {"cell": {"a": 3.717, "c": 5.831}, "sites": [["Pt", "1a", 0, 0, 0], ["Se", "2d", "1/3", "2/3", 0.2249]], "relaxed_in": "r²SCAN", "starting_structure": "a measured one from the Crystallography Open Database"}, "values": {"band_gap_with_spin–orbit_coupling_in_r²SCAN_in_eV": 0.55, "split-off_energy_of_the_valence_edge_in_r²SCAN_in_eV": null, "spin_splitting_at_the_valence_edge_in_r²SCAN_in_meV": 0, "linear_coefficient_of_the_valence_edge's_spin_splitting_in_r²SCAN_in_eV_Å": 0, "share_of_Rashba's_pattern_in_the_valence_edge's_spins_in_r²SCAN_in_%": 0, "share_of_the_valence_edge's_spins_on_one_axis_in_r²SCAN_in_%": null, "overall_share_of_the_valence_edge's_spins_on_one_axis_in_r²SCAN_in_%": null, "split-off_energy_of_the_conduction_edge_in_r²SCAN_in_eV": null, "spin_splitting_at_the_conduction_edge_in_r²SCAN_in_meV": 0, "linear_coefficient_of_the_conduction_edge's_spin_splitting_in_r²SCAN_in_eV_Å": 0, "share_of_Rashba's_pattern_in_the_conduction_edge's_spins_in_r²SCAN_in_%": 0, "share_of_the_conduction_edge's_spins_on_one_axis_in_r²SCAN_in_%": null, "overall_share_of_the_conduction_edge's_spins_on_one_axis_in_r²SCAN_in_%": null, "valley_splitting_of_the_valence_edge_in_r²SCAN_in_meV": 0}, "notes_on_the_results": {"notes": ["Band gap with the coupling: 0.55 eV, indirect, from a point near k = (0, 0.12, 0.07) to a point near k = (0, 0.27, 0.31), against 0.55 eV without it. Here k is in the reciprocal axes of the conventional cell.", "Without the coupling, neither edge is a threefold level that lies clear of the other bands, so no split-off energy is given."]}, "run_times": {"this_calculation": ["r²SCAN+SOC single point with band energies (3 atoms, 243 k-points, with a search for the band edges over many further k-points): 41 s on 4 vCPUs (AMD EPYC)."]}}